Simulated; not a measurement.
{"formula": "VCl3", "space_group": "P-1", "property": "one free layer's structure and bands, and the energy to peel it off the crystal", "method": {"name": "r²SCAN+U+rVV10 (U = 1 eV on V), with HSE06 for the gap that is marked so", "program": "dft", "known_error": "Layers with moments or a Hubbard U are all but untested against measurement, and in our tests of r²SCAN+rVV10 on others its exfoliation energies lay within the wide scatter of measurements for three crystals and 35% under the one measurement for a fourth, the gaps of 11 monolayers were on average a fifth narrower than tunnelling spectra give on a substrate (which itself narrows them), and the ionisation energies of three dichalcogenides were within 0.15 eV of the usual values on a substrate, so that with the narrow gaps their affinities came out 0.4 to 0.6 eV too large, while wide-gap BN's ionisation energy was 1.5 eV too small. Those tests were all without HSE06."}, "notes": ["The gap is called direct or indirect in the zone of the layer's magnetic cell.", "X lies along the layer's a, and Y along its b.", "The layer's gap and levels depend on the Hubbard U, and on the program: in our tests on three such layers, two programs' gaps differed by 0.03 to 0.5 eV.", "The layer's values leave out spin–orbit coupling.", "The free layer keeps the order of spins that it has within the crystal, and no other was tried.", "The shortest contact between the crystal's layers is Cl–Cl.", "The layer was relaxed with about 14 Å of vacuum between its images, keeping its symmetry, and wasn't tested for distortions or unstable vibrations. Its cell is converged to about 0.3% by its stress, with any steps made between relaxations in fixed cells.", "The space group and the ground state are the bulk crystal's, as are the sizes of the errors in the later notes, though their warnings about the method hold for the layer too.", "The remaining notes are on the crystal's structure and ground state.", "In our tests on five chlorides and bromides, the gap in r²SCAN with a U was up to 1.5 eV too narrow.", "r²SCAN+U+rVV10 can choose the wrong magnetic order, or give one to a crystal that really has none.", "With a U, an order of the d orbitals can distort a crystal far more than it really does."], "caution": "Some of these results are doubtful; see the notes after them.", "values": {"exfoliation_energy_meV_per_Å2": 12.4, "exfoliation_energy_meV_per_atom": 50, "layer_band_gap_eV": 1.54, "layer_gap_is_direct": null, "layer_least_direct_gap_eV": 1.55, "layer_least_direct_gap_at": "Y", "layer_band_gap_hse06_eV": 2.9, "layer_ionisation_energy_eV": 7.26, "layer_electron_affinity_eV": 5.72, "layer_magnetic_order": "antiferromagnetic", "layer_thickness_between_outermost_nuclei_Å": 2.74, "layer_strain_when_freed_percent": {"least": 0.1, "greatest": 0.3}, "layer_spacing_in_the_crystal_Å": 5.77, "shortest_contact_between_layers_Å": 3.61}, "structure": {"free_layer": {"layer_group_in_its_standard_setting": "c2/m11", "cell": {"a": 6.159, "b": 10.438, "gamma": 89.99}, "columns": ["element", "x", "y", "height_Å", "moment_within_its_sphere_μB"], "atoms": [["V", 0.0, 0.3288, 0.0, 1.75], ["V", 0.0, 0.6711, 0.0, -1.75], ["V", 0.5, 0.1711, 0.0, 1.75], ["V", 0.5, 0.8288, 0.0, -1.75], ["Cl", 0.1742, 0.8197, -1.37, 0.02], ["Cl", 0.1743, 0.1803, -1.37, -0.02], ["Cl", 0.6742, 0.3197, -1.37, -0.02], ["Cl", 0.6743, 0.6803, -1.37, 0.02], ["Cl", 0.1394, 0.5, -1.349, 0.0], ["Cl", 0.6394, 0.0, -1.349, 0.0], ["Cl", 0.3607, 0.0, 1.349, 0.0], ["Cl", 0.8607, 0.5, 1.349, 0.0], ["Cl", 0.3258, 0.3197, 1.37, -0.02], ["Cl", 0.3258, 0.6803, 1.37, 0.02], ["Cl", 0.8258, 0.1803, 1.37, -0.02], ["Cl", 0.8258, 0.8197, 1.37, 0.02]], "relaxed_in": "r²SCAN+U+rVV10 (U = 1 eV on V)"}, "bulk_crystal": {"cell": {"a": 6.045, "b": 6.046, "c": 6.729, "alpha": 64.07, "beta": 63.37, "gamma": 61.17}, "sites": [["V", "2i", 0.1708, 0.171, 0.0005], ["Cl", "2i", 0.0661, 0.4189, 0.2364], ["Cl", "2i", 0.2229, 0.9326, 0.7671], ["Cl", "2i", 0.4251, 0.7763, 0.2366]], "relaxed_in": "r²SCAN+U+rVV10 (U = 1 eV on V)", "starting_structure": "a measured one from the Crystallography Open Database"}}, "ground_state": {"method": "r²SCAN+U+rVV10", "program": "dft", "energy_above_hull_meV_per_atom": 0, "magnetic_order": "antiferromagnetic"}, "notes_on_the_results": {"notes": ["The layer's gap comes out indirect, with its valence top at Y and its conduction bottom at Γ, but by under 0.1 eV, too little for the method to settle.", "In HSE06, by the DFT code, at the same positions and without spin–orbit coupling, the layer's gap is 2.90 eV. The crystal's gap in HSE06 is 2.85 eV.", "The cell given is the layer's magnetic one, with 2 times the area of its chemical cell.", "Its electrons with a Hubbard U keep the orbitals that they fill in the crystal.", "The remaining notes are on the crystal's structure and ground state.", "The crystal's relaxation began in space group R-3 with 8 atoms in the primitive cell, and didn't keep that symmetry."]}, "run_times": {"this_property": ["r²SCAN+U+rVV10 single point, 9 runs (16 atoms, spin-polarised): from 10 s (60 k-points) to 32 s (12 k-points, cell with vacuum) on 16 vCPUs (AMD EPYC), summing to 2.4 min.", "r²SCAN+U+rVV10 relaxation in a fixed cell, 5 runs (16 atoms, 12 k-points, spin-polarised, cell with vacuum): from 28 s to 35 s (both of those: 5 steps) on 16 vCPUs (AMD EPYC), summing to 2.6 min.", "r²SCAN+U+rVV10 single point with band energies, 2 runs (16 atoms, 12 k-points, bands at 29 k-points, spin-polarised, cell with vacuum): 39 to 48 s each on 16 vCPUs (AMD EPYC).", "HSE06 single point with band energies (16 atoms, 6 k-points, bands at 3 k-points, spin-polarised, cell with vacuum): 40 s on 32 vCPUs (AMD EPYC).", "HSE06 single point with band energies (16 atoms, 18 k-points, bands at 5 k-points, spin-polarised): 62 s on 16 vCPUs (AMD EPYC).", "Together these used 2.4 vCPU-hours."]}}